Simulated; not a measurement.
{"formula": "AgHg2BSe4", "space_group": "I-4", "property": "effective masses", "method": {"name": "r²SCAN+rVV10 without spin–orbit coupling or phonons, as the bare bands' conductivity masses, averaged over each edge's carriers at 300 K", "program": "The DFT code and BoltzTraP2 26.3.1"}, "notes": ["A carrier's mass is the harmonic mean over directions.", "The distance to the next band is the least at one k-point, among the states within 0.1 eV of the edge.", "A density-of-states mass gives the effective density of states at 300 K, and can lie under the conductivity mass where a band isn't parabolic.", "Spin–orbit coupling on its heavy atoms can change the masses markedly.", "Spin–orbit coupling splits a degenerate valence top, and can make the holes' density-of-states mass lighter.", "The remaining notes are on the crystal's structure and ground state.", "r²SCAN+rVV10 puts Cu's and Ag's filled d levels too high, so such a compound's gap is typically 0.6 to 1.1 eV too narrow, and can close.", "With spin–orbit coupling a gap in r²SCAN+rVV10 is usually too narrow, so it needn't be nearer the real one than the gap without."], "caution": "Some of these results are doubtful; see the notes after them.", "values": {"electron_mass_mₑ": 0.039, "electron_masses_by_direction_mₑ": {"in the ab plane": 0.031, "along c": 0.08}, "electron_density_of_states_mass_mₑ": 0.034, "effective_density_of_conduction_states_at_300_K_per_cm3": 1.5e+17, "conduction_bottom_at": "Γ", "distance_to_the_next_conduction_band_eV": 2.04, "hole_mass_mₑ": 0.62, "hole_masses_by_direction_mₑ": {"in the ab plane": 0.67, "along c": 0.54}, "hole_density_of_states_mass_mₑ": 1.1, "effective_density_of_valence_states_at_300_K_per_cm3": 2.8e+19, "valence_top_at": "Γ", "distance_to_the_next_valence_band_eV": 0.0}, "structure": {"cell": {"a": 5.777, "c": 11.376}, "sites": [["Ag", "2a", 0, 0, 0], ["Hg", "2b", 0, 0, 0.5], ["Hg", "2c", 0, 0.5, 0.25], ["B", "2d", 0, 0.5, 0.75], ["Se", "8g", 0.1994, 0.2916, 0.8583]], "relaxed_in": "r²SCAN+rVV10", "starting_structure": "a calculated one from the Alexandria database"}, "ground_state": {"method": "r²SCAN+rVV10", "program": "dft", "energy_above_hull_meV_per_atom": 49, "magnetic_order": "none"}, "notes_on_the_results": {"notes": ["Two bands meet at the valence top.", "The gap of these bands, 0.10 eV, is well under HSE06's with spin–orbit coupling, 0.57, so a light band's mass is probably too light."], "on_the_method": {"known_error": "These bands' gap is far from HSE06's, which our tests don't cover, and a light band's mass can then be off by a factor of two or more."}}, "run_times": {"this_property": ["r²SCAN+rVV10 single point with band energies (8 atoms, 128 k-points, bands at 39 k-points): 19 s on 4 vCPUs (AMD EPYC).", "r²SCAN+rVV10 single point with band energies, 5 runs (8 atoms, 128 k-points): from 15 s (bands at 320 k-points) to 23 s (bands at 269 k-points) on 16 vCPUs, summing to 85 s.", "BoltzTraP2, band interpolation and Boltzmann transport (8 atoms, 4 bands, 782 irreducible k-points): 31 s on 4 vCPUs (AMD EPYC).", "Together these used 26 vCPU-minutes."]}}